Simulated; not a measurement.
{"formula": "LaMg3", "space_group": "Fm-3m", "property": "Bader charges", "method": {"name": "r²SCAN, with Bader's analysis of the density", "program": "our DFT code", "known_error": "In our tests on over 100 crystals, our DFT code's and VASP's mean charges of an element differed by 0.01 e in the median, and by about 0.3 e at most, in perchlorates, where our DFT code's match a calculation with all the electrons."}, "notes": ["Sites are numbered by element in the order of the structure's list, and are given only where an element's atoms differ by 0.05 e or more.", "A Bader charge is not an oxidation state: in a salt it's usually smaller, and in an alloy it also counts how the atoms share the space.", "Our own script averages the atoms' charges, and gives any maximum of the density on a bond between two like atoms of a non-metal or metalloid to those atoms.", "Electrons between the atoms, as in an electride, count as an atom's unless the density has a maximum there."], "caution": "The crystal's structure or ground state is in some doubt; see the notes after the results.", "structure": {"cell": {"a": 7.501}, "sites": [["La", "4a", 0, 0, 0], ["Mg", "4b", 0.5, 0.5, 0.5], ["Mg", "8c", 0.25, 0.25, 0.25]], "relaxed_in": "r²SCAN", "starting_structure": "a measured one from the Crystallography Open Database"}, "values": {"mean_charges_e": {"La": 0.56, "Mg": -0.19}, "charges_of_unlike_sites_e": {"Mg1": 0.9, "Mg2": -0.73}, "mean_basin_volumes_Å3": {"La": 31.6, "Mg": 24.6}}, "ground_state": {"method": "r²SCAN", "program": "our DFT code", "energy_above_hull_meV_per_atom": 0, "magnetic_order": "none"}, "notes_on_the_results": {"notes": ["The remaining notes are on the crystal's structure and ground state.", "Learned potentials relaxed some other structures of this formula and put them higher, and DFT didn't calculate them, so one may still be lower."]}, "run_times": {"this_property": ["Our DFT code, r²SCAN single point with Bader charges (4 atoms, 2,000 k-points): 8 s on 4 vCPUs (Intel Xeon)."]}}